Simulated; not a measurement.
{"formula": "TlPb2InF8", "space_group": "P2/m", "property": "band gap", "method": {"name": "HSE06, without phonons or spin–orbit coupling, but for the values that name the coupling", "program": "dft", "known_error": "In our tests on ten halides of Tl or Pb, HSE06 without spin–orbit coupling missed the measured gap by 0.3 eV on average, either way."}, "notes": ["The change that spin–orbit coupling makes to the gap is from HSE06 made self-consistent with it.", "In our tests on five halides of Tl or Pb, HSE06's gap with the coupling was 0.4 to 1.0 eV narrower than the measured one.", "Coordinates of k are in the reciprocal axes of the conventional cell."], "structure": {"cell": {"a": 4.338, "b": 8.113, "c": 5.766, "beta": 97.55}, "sites": [["Tl", "1a", 0, 0, 0], ["Pb", "2l", 0.5, 0.2524, 0.5], ["In", "1b", 0, 0.5, 0], ["F", "2m", 0.4467, 0, 0.7172], ["F", "2n", 0.4349, 0.5, 0.2103], ["F", "4o", 0.0457, 0.3055, 0.7593]], "relaxed_in": "r²SCAN", "starting_structure": "a calculated one from the Alexandria database"}, "values": {"band_gap_eV": 4.34, "gap_type": "indirect", "valence_top_at": "zone-boundary point k = (0.5, 0.5, −0.5)", "conduction_bottom_at": "zone-boundary point k = (0, 0.5, 0.5)", "least_direct_gap_eV": 4.47, "least_direct_gap_at": "zone-boundary point k = (0.5, 0.5, 0)", "band_gap_with_spin_orbit_eV": 4.17, "least_direct_gap_with_spin_orbit_eV": 4.24}, "ground_state": {"method": "r²SCAN", "program": "dft", "energy_above_hull_meV_per_atom": 58, "band_gap_eV": 3.59, "band_gap_with_spin_orbit_eV": 3.42, "magnetic_order": "none"}, "run_times": {"this_property": ["HSE06 single point with band energies, 2 runs (12 atoms): 16 s (24 k-points, bands at 2 k-points) and 18 s (45 k-points, bands at 8 k-points) on 16 vCPUs (Intel Xeon).", "HSE06+SOC single point with band energies (12 atoms, 24 k-points, bands at 2 k-points): 73 s on 16 vCPUs (Intel Xeon).", "Together these used 29 vCPU-minutes."]}}